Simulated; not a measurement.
{"formula": "La4IrIn", "space_group": "C2/c", "property": "Mössbauer parameters", "of": {"nucleus": "193Ir"}, "method": {"name": "r²SCAN", "program": "dft", "known_error": "These runs use the DFT code's usual PAW data, as the ground state did."}, "notes": ["The hyperfine field rests on the calculated magnetic order, leaves out its orbital and dipolar parts, which can be as large, and isn't given as a value. It has hardly been tested at this nucleus, and may be several times off.", "Spin–orbit coupling is left out, which can move the gradients at and beside Ir and In. In our tests it moved some heavy elements' by next to nothing, and Bi's in Bi₂Se₃ by over half.", "The gradients are those of the magnetic state, whose order, uneven filling of the orbitals or slight distortion can give a site a gradient or an asymmetry that the structure's symmetry forbids."], "caution": "The crystal's structure or ground state is in some doubt; see the notes after the results.", "structure": {"cell": {"a": 9.071, "b": 14.647, "c": 6.255, "beta": 114.22}, "sites": [["La", "8f", 0.1141, 0.1823, 0.0738], ["La", "8f", 0.2268, 0.4316, 0.347], ["Ir", "4e", 0, 0.0019, 0.25], ["In", "4e", 0, 0.6219, 0.25]], "relaxed_in": "r²SCAN", "starting_structure": "a guess, made by putting other elements into a known structure and scaling its cell"}, "values": {"sites": {"Ir": {"isomer_shift_mm_per_s": 2.18, "quadrupole_splitting_mm_per_s": 6.3, "Vzz_1e21_V_per_m2": 40.5, "asymmetry": 0.24, "Vzz_axis": "at 35° to its shortest bond (to La)", "contact_hyperfine_field_T": null}}}, "ground_state": {"method": "r²SCAN", "program": "dft", "energy_above_hull_meV_per_atom": 64, "magnetic_order": "ferromagnetic", "kind_of_order_is_decided_in_this_method": false}, "notes_on_the_results": {"notes": ["The parameters are for atoms at rest. Velocities are for the γ ray of 73 keV. The splitting has the sign of eQVzz, for the ground level's tabulated quadrupole moment Q of +751 mb (Stone, IAEA, INDC(NDS)-0833, 2021).", "At Ir the calculation gives a contact hyperfine field of +3.4 T, counted as positive along the crystal's net spin moment.", "By Löwdin's projections in the DFT code, Ir's d orbitals hold 7.98 electrons, and dxy + dx²−y² − (dxz + dyz)/2 − dz² is −0.05, with z along the axis of Vzz. These counts move charge from anions to cations, so they compare only between sites with like neighbours, and to about 0.03 electron. A positive imbalance makes Vzz more positive, but uneven p orbitals, which aren't counted, often outweigh it.", "The isomer shift is against Ir metal, from the density at the nucleus by a straight line that is fitted to the measured shifts of 7 sites. So few sites make the known error itself unsure, and five of them are complex ions, which we calculated in salts of our own choice.", "The remaining notes are on the crystal's structure and ground state.", "Another structure of this formula, one built by analogy with a form of Gd₄IrIn, in space group F-43m, lies 60 meV per atom below the crystal.", "DFT often gives a metal weak moments that the real one lacks, so this one's may not be real."]}, "run_times": {"this_property": ["r²SCAN single point with electric field gradients (12 atoms, 528 k-points, spin-polarised): 6.5 min on 16 vCPUs (Intel Xeon).", "r²SCAN single point with electric field gradients on a coarser k-mesh as a check (12 atoms, 288 k-points, spin-polarised): 6.2 min on 16 vCPUs (Intel Xeon).", "r²SCAN single point (12 atoms, 288 k-points, spin-polarised): 3.9 min on 16 vCPUs (Intel Xeon).", "Together these used 4.4 vCPU-hours."]}}